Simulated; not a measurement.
{"formula": "CaMg2PtAl3Ge2", "space_group": "Amm2", "property": "electric field gradients and quadrupole couplings", "method": {"name": "r²SCAN", "program": "dft", "known_error": "These runs use's own PAW data, which differ from the ground state's."}, "notes": ["The gradients are for atoms at rest. Vzz is the tensor's principal value of largest size. A coupling is the size of eQVzz/h, for the isotope's tabulated quadrupole moment Q (Stone, IAEA, INDC(NDS)-0833, 2021). A site's number counts its element's sites in the structure's order.", "Spin–orbit coupling is left out, which can move the gradients at and beside Pt. In our tests it moved some heavy elements' by next to nothing, and Bi's in Bi₂Se₃ by over half.", "We haven't compared a gradient at Pt with measurement, so the known error doesn't cover it."], "caution": "Some of these results are doubtful; see the notes after them.", "structure": {"cell": {"a": 4.125, "b": 11.869, "c": 6.744}, "sites": [["Ca", "2a", 0, 0, 0], ["Mg", "4d", 0, 0.2036, 0.3747], ["Pt", "2a", 0, 0, 0.5581], ["Al", "2b", 0.5, 0, 0.335], ["Al", "4e", 0.5, 0.1194, 0.6892], ["Ge", "4e", 0.5, 0.1733, 0.0705]], "relaxed_in": "r²SCAN", "starting_structure": "a calculated one from the Open Quantum Materials Database"}, "values": {"sites": {"Ca": {"Vzz_1e21_V_per_m2": -0.66, "asymmetry": 0.59, "isotope": "43Ca", "quadrupole_coupling_size_MHz": 0.65, "highest_NQR_line_MHz": 0.134}, "Mg": {"Vzz_1e21_V_per_m2": -0.97, "asymmetry": 0.03, "isotope": "25Mg", "quadrupole_coupling_size_MHz": 4.66, "highest_NQR_line_MHz": 1.4}, "Pt": {"Vzz_1e21_V_per_m2": 5.97, "asymmetry": 0.17, "Vzz_axis": "along a"}, "Al1": {"Vzz_1e21_V_per_m2": 2.52, "asymmetry": 0.98, "isotope": "27Al", "quadrupole_coupling_size_MHz": 8.93, "highest_NQR_line_MHz": 2.37}, "Al2": {"Vzz_1e21_V_per_m2": -1.04, "asymmetry": 0.81, "isotope": "27Al", "quadrupole_coupling_size_MHz": 3.69, "highest_NQR_line_MHz": 1.01}, "Ge": {"Vzz_1e21_V_per_m2": 5.69, "asymmetry": 0.69, "isotope": "73Ge", "quadrupole_coupling_size_MHz": 27.0, "highest_NQR_line_MHz": 4.31}}}, "ground_state": {"method": "r²SCAN", "program": "dft", "energy_above_hull_meV_per_atom": 39, "magnetic_order": "none"}, "notes_on_the_results": {"notes": ["At Pt, a coarser mesh of k-points changes the gradient by 12%.", "By Löwdin's projections in the DFT code, Pt's d orbitals hold 9.08 electrons, and dxy + dx²−y² − (dxz + dyz)/2 − dz² is +0.13, with z along the axis of Vzz. These counts move charge from anions to cations, so they compare only between sites with like neighbours, and to about 0.03 electron. A positive imbalance makes Vzz more positive, but uneven p orbitals, which aren't counted, often outweigh it.", "The gradient at Pt is what is left of large parts that cancel.", "At Ca, Mg, Al1, Al2 and Ge, a coarser mesh of k-points may change the gradient by up to a quarter, or by 0.04 × 10²¹ V/m² where it is small.", "Where the asymmetry is near 1, Vzz's sign and axis say little."]}, "run_times": {"this_property": ["r²SCAN single point with electric field gradients (9 atoms, 2,448 k-points): 2.9 min on 4 vCPUs (Intel Xeon).", "r²SCAN single point with electric field gradients on a coarser k-mesh as a check (9 atoms, 1,152 k-points): 2.3 min on 4 vCPUs (Intel Xeon).", "r²SCAN single point (9 atoms, 540 k-points): 37 s on 4 vCPUs (AMD EPYC).", "Together these used 23 vCPU-minutes."]}}